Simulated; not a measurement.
{"formula": "Ca4Ag2AuIn", "space_group": "R-3m", "property": "Bader charges", "method": {"name": "r²SCAN, with Bader's analysis of the density", "program": "our DFT code", "known_error": "In our tests on over 100 crystals, our DFT code's and VASP's mean charges of an element differed by 0.01 e in the median, and by about 0.3 e at most, in perchlorates, where our DFT code's match a calculation with all the electrons."}, "notes": ["A Bader charge is not an oxidation state: in a salt it's usually smaller, and in an alloy it also counts how the atoms share the space.", "Our own script averages the atoms' charges, and gives any maximum of the density on a bond between two like atoms of a non-metal or metalloid to those atoms.", "Electrons between the atoms, as in an electride, count as an atom's unless the density has a maximum there.", "The values leave out spin–orbit coupling."], "structure": {"cell": {"a": 5.238, "c": 25.595}, "sites": [["Ca", "6c", 0, 0, 0.1199], ["Ca", "6c", 0, 0, 0.3712], ["Ag", "6c", 0, 0, 0.2441], ["Au", "3a", 0, 0, 0], ["In", "3b", 0, 0, 0.5]], "relaxed_in": "r²SCAN", "starting_structure": "a calculated one from the Alexandria database"}, "values": {"mean_charges_e": {"Ca": 1.35, "Ag": -1.18, "Au": -1.62, "In": -1.4}, "mean_basin_volumes_Å3": {"Ca": 14.8, "Ag": 33.4, "Au": 37.6, "In": 39.0}}, "ground_state": {"method": "r²SCAN", "program": "our DFT code", "energy_above_hull_meV_per_atom": 20, "magnetic_order": "none"}, "run_times": {"this_property": ["Our DFT code, r²SCAN single point with Bader charges (8 atoms, 500 k-points): 22 s on 4 vCPUs (AMD EPYC)."]}}